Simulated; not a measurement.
{"formula": "U6Ni", "space_group": "I4/mcm", "property": "electric field gradients and quadrupole couplings", "method": {"name": "r²SCAN", "program": "our DFT code", "known_error": "In our tests on 74 crystals, none a known magnet or with a U, 83 quadrupole couplings lay typically 10% from the measured ones, but small ones can be far off, and in four salts with nearly degenerate d orbitals Fe's Mössbauer splittings were mostly 1.6 to 3 times too large."}, "notes": ["The gradients are for atoms at rest. Vzz is the tensor's principal value of largest size. A coupling is the size of eQVzz/h, for the isotope's tabulated quadrupole moment Q (Stone, IAEA, INDC(NDS)-0833, 2021). A site's number counts its element's sites in the structure's order.", "Spin–orbit coupling is left out, which can move the gradients at and beside U. In our tests it moved some heavy elements' by next to nothing, and Bi's in Bi₂Se₃ by over half.", "The gradient at Ni is less sure than the known error says. In our repeats of gradients over 0.3 × 10²¹ V/m² that passed our other checks, our DFT code's and VASP's sizes differed by over a quarter at 17 of 48 sites of Ni and 12 of 44 of Ir, against 4% of all others.", "The gradients are those of the magnetic state, whose order, uneven filling of the orbitals or slight distortion can give a site a gradient or an asymmetry that the structure's symmetry forbids. Where it makes a site's atoms differ, the largest is given. An NQR line leaves out the hyperfine field of that order, which would split it.", "The remaining notes are on the crystal's structure and ground state.", "A partly filled 5f shell has several states in r²SCAN, and a calculation can end in one that is up to 0.1 eV per atom above the lowest, with another gap and another ranking of the magnetic orders. In our tests, r²SCAN's volumes for metals with moments on uranium ran from 4% too small to 7% too large.", "DFT can miss strong correlation in the 5f bands of uranium, so the real states at the Fermi level may be quite different.", "r²SCAN can give a metal moments that are too large, or that the real one lacks, and can choose the wrong order."], "caution": "Some of these results are doubtful; see the notes after them.", "values": {"sites": {"U1": {"Vzz_1e21_V_per_m2": null}, "U2": {"Vzz_1e21_V_per_m2": null}, "Ni": {"Vzz_1e21_V_per_m2": -1.84, "asymmetry": 0.0, "Vzz_axis": "along c (towards a neighbouring Ni)", "isotope": "61Ni", "quadrupole_coupling_size_MHz": 7.21, "highest_NQR_line_MHz": 3.6}}}, "structure": {"cell": {"a": 10.29, "c": 5.069}, "sites": [["U", "8h", 0.0943, 0.5943, 0], ["U", "16k", 0.1096, 0.2163, 0], ["Ni", "4a", 0, 0, 0.25]], "relaxed_in": "r²SCAN", "starting_structure": "a measured one from the Crystallography Open Database"}, "ground_state": {"method": "r²SCAN", "program": "our DFT code", "energy_above_hull_meV_per_atom": 69, "magnetic_order": "ferromagnetic", "kind_of_order_is_decided_in_this_method": false}, "notes_on_the_results": {"notes": ["In 10²¹ V/m², Vzz comes out as −29.5 (asymmetry 0.87) at U1 and −23.7 (asymmetry 0.35) at U2. That isn't given as a value, since the f shell may be partly filled, and this calculation can't be relied on for which of its orbitals are filled.", "By Löwdin's projections, Ni's d orbitals hold 8.67 electrons, and dxy + dx²−y² − (dxz + dyz)/2 − dz² is +0.01, with z along the axis of Vzz. These counts move charge from anions to cations, so they compare only between sites with like neighbours, and to about 0.03 electron. A positive imbalance makes Vzz more positive, but uneven p orbitals, which aren't counted, often outweigh it.", "Where the asymmetry is near 1, Vzz's sign and axis say little.", "The remaining notes are on the crystal's structure and ground state.", "The ground state's moments on uranium are the spins alone, without the orbital moments that spin–orbit coupling brings. The real moments on uranium, and their order, may be quite different, and in many such metals they vanish.", "The magnetic order is undecided, since the lowest states are too close to rank with confidence."]}, "run_times": {"this_property": ["Our DFT code, r²SCAN single point with electric field gradients, 2 runs (14 atoms, spin-polarised): 2.0 min (320 k-points) and 5.2 min (1,029 k-points) on 16 vCPUs (AMD EPYC).", "Our DFT code, r²SCAN single point (14 atoms, 768 k-points, spin-polarised): 4.5 min on 16 vCPUs (AMD EPYC).", "Together these used 3.1 vCPU-hours."]}}